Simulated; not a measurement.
{"formula": "CaCO3", "space_group": "Pnma", "property": "effective masses", "method": {"name": "r²SCAN without spin–orbit coupling or phonons, as the bare bands' conductivity masses, averaged over each edge's carriers at 300 K", "program": "The DFT code and BoltzTraP2 26.3.1", "known_error": "In our tests against HSE06 with spin–orbit coupling, r²SCAN's mean masses were 8% off for the electrons of 12 semiconductors and 13% off for the holes of nine, which were mostly too light."}, "notes": ["A carrier's mass is the harmonic mean over directions.", "The distance to the next band is the least at one k-point, among the states within 0.1 eV of the edge.", "Coordinates of k are in the reciprocal axes of the conventional cell.", "The remaining notes are on the crystal's structure and ground state.", "The gap in r²SCAN is typically 20 to 30% too narrow, by our tests."], "structure": {"cell": {"a": 5.694, "b": 4.956, "c": 7.945}, "sites": [["Ca", "4c", 0.2404, 0.25, 0.0848], ["C", "4c", 0.0866, 0.25, 0.7377], ["O", "4c", 0.0972, 0.25, 0.5769], ["O", "8d", 0.0884, 0.0258, 0.8195]], "relaxed_in": "r²SCAN", "starting_structure": "a measured one from the Crystallography Open Database"}, "values": {"electron_mass_mₑ": 1.1, "electron_masses_by_direction_mₑ": {"along a": 0.98, "along b": 1.1, "along c": 1.2}, "electron_density_of_states_mass_mₑ": 1.1, "effective_density_of_conduction_states_at_300_K_per_cm3": 2.7e+19, "conduction_bottom_at": "Γ", "distance_to_the_next_conduction_band_eV": 0.55, "hole_mass_mₑ": 1.7, "hole_masses_by_direction_mₑ": {"along b": 1.1, "along c": 1.3, "along a": 25}, "hole_density_of_states_mass_mₑ": 4.5, "effective_density_of_valence_states_at_300_K_per_cm3": 2.4e+20, "valence_top_at": "near k = (0.38, 0, 0)", "distance_to_the_next_valence_band_eV": 0.0}, "ground_state": {"method": "r²SCAN", "program": "dft", "energy_above_hull_meV_per_atom": 0, "magnetic_order": "none"}, "notes_on_the_results": {"notes": ["The valence band comes within 0.02 eV of its top at Γ too."]}, "run_times": {"this_property": ["r²SCAN single point with band energies, 5 runs (20 atoms, 54 k-points): from 7 s (bands at 54 k-points) to 18 s (bands at 320 k-points) on 16 vCPUs (AMD EPYC), summing to 63 s.", "r²SCAN single point with band energies (20 atoms, 54 k-points, bands at 1 k-point): 10 s on 4 vCPUs (AMD EPYC).", "BoltzTraP2, band interpolation and Boltzmann transport (20 atoms, 6 bands, 453 irreducible k-points): 6 s on 4 vCPUs (AMD EPYC).", "Together these used 18 vCPU-minutes."]}}